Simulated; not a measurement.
{"material": "TaIr₃ on 3C-SiC(001)", "family": "contacts to silicon carbide", "design": {"semiconductor": "3C-SiC", "face": "(001)", "contact": "TaIr3"}, "name": "TaIr₃ on 3C-SiC(001)", "semiconductor": "3C-SiC", "semiconductor_face": "(001)", "contact": "TaIr3", "contact_structure": "relaxed from COD 1538001", "contact_space_group": "Pm-3m", "spin": "none, so any magnetic order is left out", "terminating_element": null, "segregated_element": null, "method": "Periodic cells of alternating semiconductor and contact, each with two interfaces and its own orientation of the contact, which takes the strain. The learned potential PET-MAD chose each cell's endings and arrangement. Our DFT code then relaxed all but the semiconductor's middle in r²SCAN (PAW, 480 eV). A barrier joins r²SCAN's Fermi level to the bulk's HSE06 band edges through the electrostatic potential in that middle, with spin–orbit coupling in the valence edge. It and the interface energy are means of the cell's two interfaces. The interface energy is against the bulk semiconductor and the strained contact, whose strain energy is the learned potential's, at the chemical potentials given, which are in the middle of any range that is left free, and against the pure element for any added atoms. That with no reservoir has each cell at the potentials that favour it least, of those that the two crystals allow. A relaxation has settled once its forces are under 0.12 eV/Å and the next step promises under 0.03 eV, or once they are under 0.35 eV/Å and two steps have gained under 0.03 eV.", "check_against_measurements": {"summary": "This method failed its comparison with measurements on such contacts. Against 8 published barriers of cleanly laid or reacted contacts on bare 6H-SiC, it was 0.39 eV off (root mean square), and 0.18 eV too high on average. Seven more, on oxygen-covered 3C-SiC, were 0.71 eV too low. Over all 15, the difference between two contacts was 0.51 eV off, which is worse than the 0.41 eV of predicting none, and had the right sign in only 12 of 23 pairs that differ by 0.2 eV or more. Most compounds, and interface energies, are unchecked. The calculated gaps are 0.11 to 0.14 eV under the measured ones in Hara's thesis (Kyoto University). So these values are this method's, and aren't known to be a real contact's.", "properties": {}}, "notes": ["with one cell, the barrier is that of the arrangement found, and another search could give a different one", "every interface is clean and at 0 K; the search lets the outer 3 to 4 Å of each crystal mix, which for a reactive metal can take up most or all of the contact, as that may be only 11 Å thick", "the search is short and can miss the lowest arrangement, and the barriers have no image lowering or band bending", "the k-mesh is shifted to leave out the zone's centre, so states at a band's very edge aren't sampled; a negative barrier means that the Fermi level lies in the band, and its size is rough", "VASP supplied the band edges' small steps from the k-mesh to the true extrema, and the spin–orbit shift"], "electron_barrier_eV": 0.75, "hole_barrier_eV": 1.47, "hse06_band_gap_eV": 2.22, "interface_energy_J_per_m2": 1.89, "interface_energy_with_no_reservoir_J_per_m2": 2.69, "values_are": "means over the cells", "cells_without_a_result": 0, "barrier_standard_error_eV": 0.27, "barrier_standard_error_is": "from the 0.27 eV by which such a contact's cells usually scatter", "chemical_potentials_against_the_elements_eV": {"Si": -0.36, "C": -0.36, "Ta": -1.5, "Ir": -0.5}, "cells": [{"contact_face": "(100)", "contact_strains_percent": [-0.1, -0.1], "area_angstrom2": 75.8, "formula": "C80Ir53Si90Ta15", "electron_barrier_eV": 0.75, "hole_barrier_eV": 1.47, "interface_energy_J_per_m2": 1.89, "k_mesh": [4, 4, 1], "largest_force_eV_per_angstrom": 0.11, "relaxation_settled": true, "thickest_mixed_layer_angstrom": 0.3, "contact_atoms": 68, "contact_atoms_over_3.6_angstrom_from_the_semiconductors": 42, "structure_from_the_learned_potential": {"lattice_angstrom": [[6.157, 6.157, 0.0], [-6.157, 6.157, 0.0], [3.675, 1.705, 37.552]], "species": ["Ta", "Ir", "Ta", "Ir", "Ir", "Ir", "Ir", "Ta", "Ta", "Ta", "Ir", "Si", "Ir", "Ir", "Ir", "Ir", "Ir", "Ir", "Ir", "Ir", "Si", "Si", "Si", "Si", "Si", "Si", "Si", "Si", "C", "C", "C", "C", "C", "C", "C", "C", "Si", "Si", "Si", "Si", "Si", "Si", "Si", "Si", "C", "C", "C", "C", "C", "C", "C", "C", "Si", "Si", "Si", "Si", "Si", "Si", "Si", "Si", "C", "C", "C", "C", "C", "C", "C", "C", "Si", "Si", "Si", "Si", "Si", "Si", "Si", "Si", "C", "C", "C", "C", "C", "C", "C", "C", "Si", "Si", "Si", "Si", "Si", "Si", "Si", "Si", "C", "C", "C", "C", "C", "C", "C", "C", "Si", "Si", "Si", "Si", "Si", "Si", "Si", "Si", "C", "C", "C", "C", "C", "C", "C", "C", "Si", "Si", "Si", "Si", "Si", "Si", "Si", "Si", "C", "C", "C", "C", "C", "C", "C", "C", "Si", "Si", "Si", "Si", "Si", "Si", "Si", "Si", "C", "C", "C", "C", "C", "C", "C", "C", "Si", "Si", "Si", "Si", "Si", "Si", "Si", "Si", "C", "C", "C", "C", "C", "C", "C", "C", "Si", "Si", "Si", "Si", "Si", "Si", "Si", "Si", "C", "C", "C", "C", "C", "C", "C", "C", "Si", "Si", "Si", "Si", "Si", "Si", "Si", "Si", "Ir", "Ir", "Ir", "Ir", "Ir", "Ir", "Ir", "Ir", "Ir", "Si", "Ta", "Ta", "Ta", "Ir", "Ir", "Ir", "Ir", "Ir", "Ta", "Ta", "Ir", "Ir", "Ir", "Ir", "Ir", "Ir", "Ir", "Ir", "Ir", "Ir", "Ta", "Ta", "Ta", "Ta", "Ta", "Ir", "Ir", "Ir", "Ir", "Ir", "Ir", "Ir", "Ir", "Ir", "Ir", "Ir", "Ir", "Ir", "Ir", "Ir"], "cartesian_positions_angstrom": [[2.168, 3.503, -14.398], [-2.699, 7.161, -14.342], [-0.173, 8.381, -14.387], [-1.459, 10.773, -14.331], [-0.232, 2.266, -14.278], [2.216, 9.634, -14.28], [0.993, 5.887, -14.276], [-1.494, 4.717, -14.267], [3.488, 7.078, -14.26], [-5.158, 5.896, -14.249], [1.655, 7.718, -12.503], [-2.136, 8.91, -12.527], [1.664, 1.674, -12.496], [5.298, 6.512, -12.431], [-0.871, 6.716, -12.412], [-2.096, 2.788, -12.406], [0.319, 10.234, -12.324], [-3.281, 5.296, -12.305], [0.273, 4.144, -12.299], [2.918, 5.006, -12.254], [-1.516, 4.625, -10.56], [4.665, 4.674, -10.547], [-4.575, 4.598, -10.377], [1.539, 4.649, -10.347], [-1.314, 1.573, -10.355], [-1.202, 7.649, -10.252], [1.244, 1.543, -10.256], [1.278, 7.693, -10.248], [-1.529, 9.275, -9.332], [4.603, 6.156, -9.291], [-1.52, 3.129, -9.286], [-1.546, 6.11, -9.257], [-4.647, 6.133, -9.249], [1.546, 3.106, -9.237], [1.569, 9.261, -9.226], [1.515, 6.143, -9.209], [-3.058, 9.241, -8.203], [-3.082, 6.146, -8.191], [3.084, 6.155, -8.184], [0.0, 9.266, -8.178], [-3.048, 3.083, -8.179], [6.13, 6.149, -8.166], [-0.003, 3.109, -8.162], [-0.021, 6.136, -8.137], [-3.072, 7.697, -7.106], [-0.008, 1.548, -7.091], [3.09, 7.696, -7.09], [3.086, 4.614, -7.091], [-0.012, 7.711, -7.09], [-3.077, 4.618, -7.081], [-0.012, 10.782, -7.069], [-0.004, 4.618, -7.045], [-4.616, 7.699, -6.005], [1.541, 7.702, -6.001], [-1.544, 7.701, -5.993], [-1.538, 1.54, -5.989], [-4.618, 4.619, -5.994], [1.548, 4.616, -5.988], [4.612, 4.618, -5.984], [-1.547, 4.619, -5.978], [-1.542, 3.078, -4.894], [-1.541, 6.162, -4.897], [-4.617, 6.16, -4.905], [1.542, 3.076, -4.902], [1.542, 6.162, -4.904], [1.539, 9.237, -4.902], [-1.542, 9.236, -4.896], [4.617, 6.158, -4.897], [0.0, 0.0, -3.81], [0.0, 3.079, -3.81], [-3.079, 3.079, -3.81], [-3.079, 6.157, -3.81], [3.079, 3.079, -3.81], [3.079, 6.157, -3.81], [0.0, 6.157, -3.81], [0.0, 9.236, -3.81], [0.0, 1.539, -2.721], [0.0, 4.618, -2.721], [-3.079, 4.618, -2.721], [-3.079, 7.696, -2.721], [3.079, 4.618, -2.721], [3.079, 7.696, -2.721], [0.0, 7.696, -2.721], [0.0, 10.775, -2.721], [1.539, 10.775, -1.633], [1.539, 1.539, -1.633], [4.618, 7.696, -1.633], [-1.539, 4.618, -1.633], [-1.539, 7.696, -1.633], [4.618, 4.618, -1.633], [1.539, 4.618, -1.633], [1.539, 7.696, -1.633], [-4.618, 6.157, -0.544], [1.539, 3.079, -0.544], [-1.539, 3.079, -0.544], [-1.539, 6.157, -0.544], [-1.539, 9.236, -0.544], [4.618, 6.157, -0.544], [1.539, 6.157, -0.544], [1.539, 9.236, -0.544], [-3.079, 3.079, 0.544], [-3.079, 6.157, 0.544], [0.0, 0.0, 0.544], [0.0, 3.079, 0.544], [0.0, 6.157, 0.544], [0.0, 9.236, 0.544], [3.079, 3.079, 0.544], [3.079, 6.157, 0.544], [-3.079, 4.618, 1.633], [-3.079, 7.696, 1.633], [0.0, 1.539, 1.633], [0.0, 4.618, 1.633], [0.0, 7.696, 1.633], [0.0, 10.775, 1.633], [3.079, 4.618, 1.633], [3.079, 7.696, 1.633], [4.618, 7.696, 2.721], [-1.539, 4.618, 2.721], [-4.618, 4.618, 2.721], [1.539, 1.539, 2.721], [1.539, 4.618, 2.721], [1.539, 7.696, 2.721], [-1.539, 7.696, 2.721], [4.618, 4.618, 2.721], [-1.539, 3.079, 3.81], [-1.539, 6.157, 3.81], [-4.618, 6.157, 3.81], [1.539, 3.079, 3.81], [1.539, 6.157, 3.81], [1.539, 9.236, 3.81], [-1.539, 9.236, 3.81], [4.618, 6.157, 3.81], [0.001, -0.004, 4.902], [0.002, 3.076, 4.9], [-3.08, 3.078, 4.898], [-3.08, 6.153, 4.901], [3.078, 3.078, 4.899], [3.078, 6.155, 4.901], [0.002, 6.154, 4.902], [0.002, 9.235, 4.9], [-3.081, 7.696, 5.983], [0.006, 7.696, 5.987], [3.077, 7.698, 5.986], [0.001, 1.537, 5.987], [-3.083, 4.612, 5.992], [3.078, 4.616, 5.992], [0.004, 4.612, 5.994], [0.004, 10.771, 5.996], [-1.538, 7.7, 7.066], [-1.541, 1.541, 7.073], [-1.542, 4.605, 7.077], [-4.617, 7.69, 7.079], [4.618, 4.613, 7.082], [1.544, 7.696, 7.084], [1.544, 4.61, 7.091], [1.541, 10.769, 7.096], [-1.543, 6.157, 8.134], [4.62, 6.164, 8.158], [-1.54, 9.23, 8.169], [1.537, 3.062, 8.179], [1.551, 6.162, 8.178], [-1.546, 3.066, 8.178], [-4.612, 6.159, 8.182], [1.538, 9.223, 8.195], [-0.024, 6.173, 9.227], [-3.051, 6.155, 9.254], [-0.012, 0.022, 9.257], [-3.076, 9.198, 9.267], [3.105, 6.151, 9.269], [-0.004, 3.067, 9.272], [-0.012, 9.234, 9.28], [3.081, 9.208, 9.293], [-0.018, 4.636, 10.297], [3.098, 4.581, 10.315], [-3.055, 4.604, 10.326], [-0.028, 10.797, 10.339], [-0.052, 7.697, 10.346], [-3.032, 7.674, 10.376], [-0.006, 1.549, 10.379], [3.112, 7.68, 10.421], [1.532, 4.871, 11.336], [1.489, 7.353, 11.338], [-4.616, 4.914, 11.344], [-1.511, 4.608, 11.434], [-4.588, 7.457, 11.441], [-1.562, 10.722, 11.465], [-1.486, 1.487, 11.634], [-1.535, 7.671, 11.647], [-1.154, 3.229, 13.34], [-2.018, 5.876, 13.381], [-0.865, 9.429, 13.392], [4.076, 5.83, 13.408], [-3.379, 8.246, 13.491], [0.558, 7.021, 13.498], [0.35, 0.846, 13.517], [-4.491, 4.484, 13.585], [1.556, 4.496, 13.59], [2.747, 8.292, 13.611], [-0.269, 11.31, 15.343], [0.907, 2.659, 15.346], [-1.453, 7.642, 15.352], [-0.278, 5.16, 15.363], [3.471, 3.935, 15.368], [-3.898, 6.384, 15.368], [4.607, 7.61, 15.42], [0.99, 8.847, 15.43], [2.219, 6.325, 15.475], [-2.664, 3.984, 15.489], [4.066, 5.756, 17.39], [-3.333, 8.243, 17.348], [1.59, 10.705, 17.363], [0.357, 6.993, 17.371], [-0.859, 3.31, 17.384], [2.825, 8.236, 17.38], [1.594, 4.531, 17.349], [0.357, 0.837, 17.358], [-0.864, 9.462, 17.375], [-2.1, 5.785, 17.368], [2.193, 6.378, 19.316], [0.994, 2.688, 19.321], [-0.253, 11.309, 19.319], [-1.489, 7.636, 19.323], [-2.715, 3.925, 19.322], [4.68, 7.619, 19.32], [3.43, 3.92, 19.325], [-3.949, 6.399, 19.315], [0.976, 8.845, 19.322], [-0.248, 5.149, 19.324], [4.043, 5.769, 21.272], [-3.324, 8.228, 21.284], [1.59, 10.699, 21.259], [0.364, 7.01, 21.266], [-0.863, 3.308, 21.286], [2.834, 8.225, 21.266], [1.586, 4.537, 21.291], [0.361, 0.853, 21.257], [-0.879, 9.459, 21.279], [-2.087, 5.78, 21.25]]}, "structure_relaxed_in_r2scan": {"lattice_angstrom": [[6.157, 6.157, 0.0], [-6.157, 6.157, 0.0], [3.714, 1.706, 37.506]], "species": ["Ta", "Ir", "Ta", "Ir", "Ir", "Ir", "Ir", "Ta", "Ta", "Ta", "Ir", "Si", "Ir", "Ir", "Ir", "Ir", "Ir", "Ir", "Ir", "Ir", "Si", "Si", "Si", "Si", "Si", "Si", "Si", "Si", "C", "C", "C", "C", "C", "C", "C", "C", "Si", "Si", "Si", "Si", "Si", "Si", "Si", "Si", "C", "C", "C", "C", "C", "C", "C", "C", "Si", "Si", "Si", "Si", "Si", "Si", "Si", "Si", "C", "C", "C", "C", "C", "C", "C", "C", "Si", "Si", "Si", "Si", "Si", "Si", "Si", "Si", "C", "C", "C", "C", "C", "C", "C", "C", "Si", "Si", "Si", "Si", "Si", "Si", "Si", "Si", "C", "C", "C", "C", "C", "C", "C", "C", "Si", "Si", "Si", "Si", "Si", "Si", "Si", "Si", "C", "C", "C", "C", "C", "C", "C", "C", "Si", "Si", "Si", "Si", "Si", "Si", "Si", "Si", "C", "C", "C", "C", "C", "C", "C", "C", "Si", "Si", "Si", "Si", "Si", "Si", "Si", "Si", "C", "C", "C", "C", "C", "C", "C", "C", "Si", "Si", "Si", "Si", "Si", "Si", "Si", "Si", "C", "C", "C", "C", "C", "C", "C", "C", "Si", "Si", "Si", "Si", "Si", "Si", "Si", "Si", "C", "C", "C", "C", "C", "C", "C", "C", "Si", "Si", "Si", "Si", "Si", "Si", "Si", "Si", "Ir", "Ir", "Ir", "Ir", "Ir", "Ir", "Ir", "Ir", "Ir", "Si", "Ta", "Ta", "Ta", "Ir", "Ir", "Ir", "Ir", "Ir", "Ta", "Ta", "Ir", "Ir", "Ir", "Ir", "Ir", "Ir", "Ir", "Ir", "Ir", "Ir", "Ta", "Ta", "Ta", "Ta", "Ta", "Ir", "Ir", "Ir", "Ir", "Ir", "Ir", "Ir", "Ir", "Ir", "Ir", "Ir", "Ir", "Ir", "Ir", "Ir"], "cartesian_positions_angstrom": [[2.138, 3.511, -14.381], [-2.731, 7.167, -14.323], [-0.181, 8.399, -14.348], [-1.478, 10.795, -14.321], [-0.268, 2.279, -14.292], [2.196, 9.663, -14.293], [0.98, 5.902, -14.287], [-1.493, 4.734, -14.232], [3.465, 7.099, -14.25], [-5.182, 5.919, -14.213], [1.638, 7.741, -12.496], [-2.173, 8.928, -12.515], [1.617, 1.685, -12.468], [5.274, 6.537, -12.423], [-0.894, 6.784, -12.379], [-2.139, 2.784, -12.441], [0.311, 10.26, -12.32], [-3.275, 5.322, -12.301], [0.246, 4.155, -12.284], [2.89, 5.026, -12.254], [-1.516, 4.609, -10.536], [4.649, 4.696, -10.552], [-4.58, 4.593, -10.376], [1.534, 4.638, -10.344], [-1.492, 1.584, -10.39], [-1.239, 7.64, -10.23], [1.438, 1.533, -10.242], [1.298, 7.684, -10.234], [-1.531, 9.287, -9.334], [4.597, 6.174, -9.287], [-1.515, 3.114, -9.276], [-1.556, 6.094, -9.239], [-4.647, 6.13, -9.237], [1.552, 3.094, -9.229], [1.573, 9.255, -9.225], [1.508, 6.127, -9.204], [-3.053, 9.245, -8.186], [-3.083, 6.136, -8.164], [3.076, 6.15, -8.176], [0.002, 9.27, -8.181], [-3.05, 3.072, -8.164], [6.12, 6.16, -8.162], [-0.002, 3.1, -8.152], [-0.025, 6.127, -8.132], [-3.07, 7.698, -7.098], [-0.005, 1.547, -7.081], [3.089, 7.687, -7.081], [3.088, 4.615, -7.08], [-0.011, 7.708, -7.096], [-3.081, 4.607, -7.07], [-0.014, 10.784, -7.071], [-0.004, 4.611, -7.041], [-4.615, 7.7, -5.998], [1.537, 7.7, -6.002], [-1.54, 7.696, -5.994], [-1.538, 1.537, -5.983], [-4.621, 4.616, -5.987], [1.548, 4.615, -5.983], [4.613, 4.616, -5.98], [-1.548, 4.617, -5.974], [-1.542, 3.077, -4.894], [-1.539, 6.162, -4.896], [-4.616, 6.161, -4.904], [1.543, 3.076, -4.898], [1.541, 6.161, -4.904], [1.537, 9.232, -4.901], [-1.541, 9.23, -4.898], [4.618, 6.156, -4.896], [0.0, 0.0, -3.81], [0.0, 3.079, -3.81], [-3.079, 3.079, -3.81], [-3.079, 6.157, -3.81], [3.079, 3.079, -3.81], [3.079, 6.157, -3.81], [0.0, 6.157, -3.81], [0.0, 9.236, -3.81], [0.0, 1.539, -2.721], [0.0, 4.618, -2.721], [-3.079, 4.618, -2.721], [-3.079, 7.696, -2.721], [3.079, 4.618, -2.721], [3.079, 7.696, -2.721], [0.0, 7.696, -2.721], [0.0, 10.775, -2.721], [1.539, 10.775, -1.633], [1.539, 1.539, -1.633], [4.618, 7.696, -1.633], [-1.539, 4.618, -1.633], [-1.539, 7.696, -1.633], [4.618, 4.618, -1.633], [1.539, 4.618, -1.633], [1.539, 7.696, -1.633], [-4.618, 6.157, -0.544], [1.539, 3.079, -0.544], [-1.539, 3.079, -0.544], [-1.539, 6.157, -0.544], [-1.539, 9.236, -0.544], [4.618, 6.157, -0.544], [1.539, 6.157, -0.544], [1.539, 9.236, -0.544], [-3.079, 3.079, 0.544], [-3.079, 6.157, 0.544], [0.0, 0.0, 0.544], [0.0, 3.079, 0.544], [0.0, 6.157, 0.544], [0.0, 9.236, 0.544], [3.079, 3.079, 0.544], [3.079, 6.157, 0.544], [-3.079, 4.618, 1.633], [-3.079, 7.696, 1.633], [0.0, 1.539, 1.633], [0.0, 4.618, 1.633], [0.0, 7.696, 1.633], [0.0, 10.775, 1.633], [3.079, 4.618, 1.633], [3.079, 7.696, 1.633], [4.618, 7.696, 2.721], [-1.539, 4.618, 2.721], [-4.618, 4.618, 2.721], [1.539, 1.539, 2.721], [1.539, 4.618, 2.721], [1.539, 7.696, 2.721], [-1.539, 7.696, 2.721], [4.618, 4.618, 2.721], [-1.539, 3.079, 3.81], [-1.539, 6.157, 3.81], [-4.618, 6.157, 3.81], [1.539, 3.079, 3.81], [1.539, 6.157, 3.81], [1.539, 9.236, 3.81], [-1.539, 9.236, 3.81], [4.618, 6.157, 3.81], [0.001, 0.0, 4.9], [0.002, 3.081, 4.898], [-3.08, 3.077, 4.896], [-3.08, 6.158, 4.899], [3.077, 3.085, 4.898], [3.078, 6.158, 4.9], [0.0, 6.154, 4.901], [0.001, 9.239, 4.899], [-3.084, 7.703, 5.98], [0.005, 7.697, 5.984], [3.077, 7.698, 5.987], [-0.001, 1.541, 5.984], [-3.084, 4.614, 5.985], [3.078, 4.622, 5.996], [0.0, 4.615, 5.996], [0.008, 10.775, 5.995], [-1.542, 7.704, 7.059], [-1.539, 1.545, 7.072], [-1.548, 4.61, 7.073], [-4.621, 7.699, 7.073], [4.621, 4.623, 7.078], [1.541, 7.695, 7.081], [1.541, 4.618, 7.089], [1.544, 10.773, 7.092], [-1.545, 6.162, 8.13], [4.624, 6.172, 8.163], [-1.548, 9.236, 8.157], [1.535, 3.07, 8.173], [1.556, 6.166, 8.181], [-1.544, 3.071, 8.171], [-4.613, 6.166, 8.171], [1.534, 9.224, 8.185], [-0.026, 6.177, 9.218], [-3.058, 6.157, 9.239], [0.001, 0.038, 9.253], [-3.081, 9.202, 9.256], [3.111, 6.157, 9.273], [-0.007, 3.08, 9.263], [-0.023, 9.238, 9.257], [3.082, 9.212, 9.273], [-0.028, 4.647, 10.293], [3.096, 4.583, 10.312], [-3.062, 4.606, 10.319], [-0.029, 10.805, 10.326], [-0.062, 7.705, 10.327], [-3.043, 7.667, 10.366], [0.016, 1.562, 10.378], [3.127, 7.692, 10.424], [1.528, 4.851, 11.327], [1.482, 7.394, 11.323], [-4.625, 4.726, 11.331], [-1.518, 4.621, 11.434], [-4.573, 7.646, 11.478], [-1.566, 10.733, 11.465], [-1.464, 1.508, 11.64], [-1.548, 7.672, 11.626], [-1.136, 3.261, 13.344], [-2.01, 5.907, 13.371], [-0.844, 9.426, 13.387], [4.096, 5.841, 13.408], [-3.381, 8.288, 13.532], [0.619, 7.043, 13.47], [0.374, 0.872, 13.51], [-4.478, 4.53, 13.557], [1.576, 4.512, 13.588], [2.766, 8.322, 13.608], [-0.246, 11.332, 15.303], [0.931, 2.682, 15.338], [-1.43, 7.643, 15.321], [-0.266, 5.172, 15.375], [3.497, 3.952, 15.382], [-3.888, 6.416, 15.383], [4.63, 7.628, 15.41], [1.003, 8.882, 15.415], [2.233, 6.332, 15.44], [-2.654, 4.012, 15.474], [4.082, 5.782, 17.371], [-3.316, 8.256, 17.346], [1.604, 10.721, 17.346], [0.38, 7.017, 17.349], [-0.852, 3.329, 17.372], [2.846, 8.26, 17.376], [1.607, 4.549, 17.338], [0.37, 0.86, 17.352], [-0.852, 9.475, 17.356], [-2.08, 5.809, 17.354], [2.215, 6.402, 19.283], [1.007, 2.709, 19.298], [-0.238, 11.32, 19.303], [-1.462, 7.652, 19.308], [-2.702, 3.946, 19.299], [4.693, 7.638, 19.3], [3.452, 3.932, 19.297], [-3.938, 6.418, 19.29], [0.999, 8.861, 19.299], [-0.232, 5.176, 19.307], [4.054, 5.791, 21.244], [-3.313, 8.244, 21.246], [1.609, 10.719, 21.22], [0.393, 7.022, 21.237], [-0.846, 3.324, 21.253], [2.843, 8.255, 21.25], [1.61, 4.561, 21.251], [0.381, 0.868, 21.223], [-0.861, 9.478, 21.25], [-2.072, 5.797, 21.228]]}}], "notes_on_the_results": {"notes": ["the search could add or remove atoms at the chemical potentials given, as if from a reservoir, and the interface energy includes what that gained; had the two crystals been their only source, with pure elements left over, the same cells would give 2.69 J/m², or less if those elements reacted in turn"]}, "run_times": ["structure search with the learned potential PET-MAD (238 atoms): 1,298 s on 16 vCPUs (Intel Xeon).", "r²SCAN relaxation in our DFT code (238 atoms): 393 s on 16 vCPUs (AMD EPYC).", "r²SCAN single point in our DFT code (238 atoms): 1,547 s on 16 vCPUs (AMD EPYC)."]}